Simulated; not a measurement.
{"formula": "Cs3(B12H12)I", "space_group": "R-3m", "property": "refractive index and optical absorption", "method": {"name": "r²SCAN by independent particles, moved to HSE06's gap, without excitons, local fields, phonons or spin–orbit coupling", "program": "dft", "known_error": "In our tests on 54 crystals with direct gaps over 1.2 eV, it missed the refractive index measured below the gap by 3% on average, while Abbe numbers were about a quarter too high, and absorption near the edge was often only half the measured."}, "notes": ["If p, d or f levels of I form a band edge, spin–orbit coupling mixes them, which can brighten a weak or forbidden transition, though not one that parity forbids, and can shrink the spread between polarisations.", "The onsets rest on HSE06's gap, which is too narrow in such halides, and leave out excitons, which lower a real edge and so take back part of that error. In our tests on five, that gap lay from 1.5 eV under the measured edge of absorption to 0.3 above it.", "The remaining notes are on the crystal's structure and ground state.", "The gap in r²SCAN is typically 20 to 30% too narrow, by our tests.", "With spin–orbit coupling a gap in r²SCAN is usually too narrow, so it needn't be nearer the real one than the gap without."], "caution": "Some of these results are doubtful; see the notes after them.", "structure": {"cell": {"a": 10.75, "c": 11.952}, "sites": [["Cs", "9d", 0.5, 0, 0.5], ["B", "18h", 0.0551, 0.9449, 0.3875], ["B", "18h", 0.0892, 0.9108, 0.5266], ["H", "18h", 0.0944, 0.9056, 0.3082], ["H", "18h", 0.1525, 0.8475, 0.5461], ["I", "3a", 0, 0, 0]], "relaxed_in": "r²SCAN", "starting_structure": "a calculated one from the Materials Project"}, "values": {"refractive_index_at_long_wavelengths": 1.77, "electronic_permittivity": 3.13, "refractive_index_at_589_nm": 1.8, "refractive_index_at_589_nm_by_polarisation": {"across c": 1.8, "along c": 1.79}, "birefringence_at_long_wavelengths": 0.005, "birefringence_at_589_nm": 0.006, "abbe_number": 38, "onset_of_direct_absorption_at_1_per_μm_eV": 5.78, "onset_above_band_gap_eV": 0.09, "onset_of_direct_absorption_at_10_per_μm_eV": 6.4, "direct_absorption_at_589_nm_per_μm": 0, "efficiency_of_an_ideal_solar_cell_0.5_μm_thick_by_direct_absorption_percent": 0.0}, "ground_state": {"method": "r²SCAN", "program": "dft", "energy_above_hull_meV_per_atom": 0, "magnetic_order": "none"}, "notes_on_the_results": {"notes": ["Every transition is moved up by 0.56 eV, which makes the least direct gap 5.69 eV, as in HSE06. That is also its band gap.", "The transition across r²SCAN's least direct gap, at Γ, is weak: its Kane energy 2|p|²/m is 0.48 eV, as a mean over polarisations (0.00 across c and 1.4 along c). The first transition at that point whose mean Kane energy is 1 eV or more lies 0.04 eV higher.", "Some polarisation reaches 1 per μm at 5.76 eV, and at 6.05 eV all of them do, a spread of 0.28 eV. By axis, it is first reached at 5.76 eV across c and 6.05 eV along c.", "Up to 13 eV, the mean ε₂, smoothed, has peaks of 8.7 at 8.1 eV, 3.7 at 9.7 eV and 3.2 at 11.6 eV.", "Spin–orbit coupling, which is left out, narrows the least direct gap by 0.28 eV, and may move the onsets by as much."]}, "run_times": {"this_property": ["HSE06 single point with band energies (28 atoms, 3×3×3 k-mesh, bands at 4 k-points): 22 s on 16 vCPUs (AMD EPYC).", "r²SCAN single point with independent-particle optics, 2 runs (28 atoms, 54 k-points): 19 s (1 k-point for the optics, 54 empty bands) and 9.7 min (85 empty bands) on 4 vCPUs (AMD EPYC).", "Together these used 46 vCPU-minutes."]}}